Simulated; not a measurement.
{"material": "P6₃/mmc Cd(0001) on Pm-3n Nb₃Sn(110)", "family": "joints between two conductors", "design": {"substrate": "Nb3Sn", "film": "Cd", "fit": 1}, "method": "One abrupt interface between two stoichiometric slabs in vacuum, at 0 K, with the film strained to the substrate. Indices are on the axes of each space group's standard setting. Each crystal was relaxed beforehand in r²SCAN+rVV10 in VASP. The learned potential PET-MAD ranked its faces and endings, and with D3 chose the arrangement, and but for magnetic metals and some other magnets set the film's thinning and inner displacements and each slab's far face, which DFT holds as they are. r²SCAN+rVV10 in our DFT code (PAW, 480 eV, dipole correction) relaxed up to 6 Å on each side of the interface, and the same atoms of each slab alone, for up to three pairs of endings. The values are those of the pair with the highest work of separation less the cost of its two cuts, which is the potential's less what the bare slabs gain in DFT.", "check_against_measurements": {"summary": "The works were compared with published values for 30 pairs. The 6 pairs of solid elements, whose values rest on estimated surface energies, were 0.27 J/m² off (root mean square), but the 24 of a metal on a carbide, nitride or boride, mostly measured as liquid drops and then raised by 28% (the median by which the solid metals' calculated surface energies exceed their liquids' measured surface tensions), were 1.3 J/m² too high on average, and their differences hardly beat predicting none (1.15 against 1.26 J/m²). The work functions of 41 faces, nearly all of elements, were 0.31 eV off, and 0.11 eV too low on average. Works between other compounds, and the distance, are unchecked. About a fifth of the library was added after this comparison: most of its magnets, ordered alloys and semimetals, every crystal of over 24 atoms, and those with Pr, Nd or a noble gas.", "properties": {"work of separation": {"bar": "missed, with an error in a change of 1.18 J/m², against a bar of 0.45 and 1.44 for predicting no change", "least_change_taken_as_resolved": "1.45 J/m²"}, "contact potential": {"bar": "missed, with an error in a change of 0.41 eV, against a bar of 0.30 and 0.82 for predicting no change", "least_change_taken_as_resolved": "0.45 eV"}}}, "warnings": ["Nothing tests how far the two crystals would react in time, or whether this interface could be grown. Other faces, endings or oxygen contents can give very different values."], "caution": "Some of these results are doubtful; see the notes after them.", "substrate": {"formula": "Nb3Sn", "space_group": "Pm-3n", "lattice_lengths_A": [5.291, 5.291, 5.291], "face": "(110)", "cells_in_the_ending": 1, "outer_planes_before_relaxing": "Nb₂, Nb₂ at 0.9 Å, Nb₂ at 1.9 Å, Sn₂ at 2.8 Å", "on_the_relaxed_bare_face": "each element's outermost atom lies at a depth of 0.0 Å for Nb and 2.7 Å for Sn", "bare_work_function_eV": 3.72}, "film": {"formula": "Cd", "space_group": "P6_3/mmc", "lattice_lengths_A": [2.981, 2.981, 5.549], "face": "(0001)", "cells_in_the_ending": 1, "outer_planes_before_relaxing": "Cd, Cd at 2.8 Å", "note": "The lattice lengths are the unstrained crystal's, and the bare levels the strained film's.", "bare_work_function_eV": 4.0}, "fit": "10 cells of Cd(0001) on 2 of Nb₃Sn(110), with [1-100] along [001], in 79.2 Å² and 114 atoms; the film is strained by +2.5% and +0.4% in the plane and −3.4% along its normal", "values": {"work_of_separation_J_per_m2": 3.02, "shortest_distance_across_A": 2.9, "contact_potential_eV": 0.28}, "standard_errors": {}, "definitions": {"work_of_separation_J_per_m2": "The energy to part the interface into two relaxed slabs, with the film still strained.", "shortest_distance_across_A": "The shortest distance between an atom of the substrate and one of the film.", "contact_potential_eV": "The film's work function less the substrate's, on the bare faces that join."}, "search": ["the learned potential PET-MAD, with D3's dispersion, relaxed 30 placings of 3 pairs of endings, and has a work of separation of 3.18 J/m² for this one", "Nb₃Sn ends, before relaxing and in one cell of its face, in Nb₂, Nb₂ at 0.9 Å, Nb₂ at 1.9 Å, Sn₂ at 2.8 Å", "Cd ends, before relaxing and in one cell of its face, in Cd, Cd at 2.8 Å"], "other_endings": ["in the same DFT with Nb₃Sn ending in Sn, Nb₂ at 0.9 Å, Nb₂ at 1.9 Å, Nb₂ at 2.8 Å (the cut goes through a plane of Sn₂, and leaves it partly filled, with Sn), which ranks 0.76 J/m² behind: contact potential −0.53 eV and work of separation 2.29 J/m², with a bare work function of 4.53 eV for Nb₃Sn and Cd–Nb nearest across (its joined cell's furthest atom, of Cd, moved 2.14 Å; less sure, for a rearranged joined cell and a rearranged bare slab)"], "bonding": "shortest distance across 2.90 Å (Cd–Nb, the film's atom first); contacts within 1.17 times their covalent radii and 0.7 Å of both atoms' shortest: Cd–Nb 53.0 per nm² at 2.90–3.37 Å", "structure": {"cell_A": [[5.291, 0.0, 0.0], [0.0, 14.966, 0.0], [0.0, 0.0, 40.32]], "symbols": "Sn Sn Nb Nb Nb Nb Nb Nb Sn Sn Nb Nb Nb Nb Nb Nb Sn Sn Nb Nb Nb Nb Nb Nb Sn Sn Nb Nb Nb Nb Nb Nb Sn Sn Nb Nb Nb Nb Nb Nb Sn Sn Nb Nb Nb Nb Nb Nb Sn Sn Nb Nb Nb Nb Nb Nb Sn Sn Nb Nb Nb Nb Nb Nb Cd Cd Cd Cd Cd Cd Cd Cd Cd Cd Cd Cd Cd Cd Cd Cd Cd Cd Cd Cd Cd Cd Cd Cd Cd Cd Cd Cd Cd Cd Cd Cd Cd Cd Cd Cd Cd Cd Cd Cd Cd Cd Cd Cd Cd Cd Cd Cd Cd Cd", "substrate_atoms": 64, "positions_from_the_learned_potential_A": [[0.0, 14.94, 6.96], [2.64, 3.77, 6.97], [2.65, 6.64, 7.88], [5.28, 4.59, 7.87], [1.32, 1.87, 8.82], [3.97, 1.87, 8.81], [2.64, 4.75, 9.72], [5.29, 6.48, 9.71], [5.29, 3.73, 10.69], [2.65, 0.01, 10.69], [2.64, 2.82, 11.57], [5.29, 0.93, 11.57], [1.32, 5.61, 12.53], [3.97, 5.61, 12.53], [2.65, 0.94, 13.46], [0.0, 2.81, 13.46], [0.0, 0.0, 14.4], [2.65, 3.74, 14.4], [2.65, 6.55, 15.33], [0.0, 4.68, 15.33], [1.32, 1.87, 16.25], [3.97, 1.87, 16.26], [2.66, 4.67, 17.23], [0.01, 6.55, 17.23], [0.01, 3.75, 18.09], [2.63, 14.96, 18.11], [2.65, 2.79, 19.08], [5.28, 0.96, 19.07], [1.35, 5.61, 19.98], [3.99, 5.62, 19.98], [2.58, 0.95, 20.86], [0.04, 2.82, 20.83], [0.0, 7.46, 6.96], [2.64, 11.25, 6.97], [2.65, 14.13, 7.88], [5.28, 12.07, 7.87], [1.32, 9.35, 8.82], [3.97, 9.36, 8.81], [2.64, 12.23, 9.72], [5.29, 13.96, 9.71], [5.29, 11.21, 10.69], [2.65, 7.5, 10.69], [2.64, 10.3, 11.57], [5.29, 8.41, 11.57], [1.32, 13.1, 12.53], [3.97, 13.1, 12.53], [2.65, 8.42, 13.46], [0.0, 10.29, 13.46], [0.0, 7.48, 14.4], [2.65, 11.22, 14.4], [2.65, 14.03, 15.33], [0.0, 12.16, 15.33], [1.32, 9.36, 16.26], [3.97, 9.36, 16.25], [2.64, 12.16, 17.24], [5.28, 14.03, 17.24], [5.28, 11.22, 18.11], [2.66, 7.48, 18.09], [2.63, 10.27, 19.07], [0.0, 8.43, 19.08], [1.29, 13.11, 20.0], [3.94, 13.08, 20.0], [2.69, 8.41, 20.82], [5.21, 10.28, 20.86], [3.49, 0.37, 33.36], [4.35, 13.84, 30.62], [3.49, 0.37, 27.98], [4.45, 13.95, 25.33], [3.79, 1.61, 23.76], [3.49, 3.36, 33.36], [4.35, 1.86, 30.62], [3.49, 3.36, 27.98], [5.1, 3.39, 25.62], [2.74, 3.75, 21.91], [0.84, 1.87, 33.36], [1.71, 0.37, 30.62], [0.84, 1.86, 27.98], [1.8, 0.4, 25.61], [1.15, 2.08, 23.48], [3.49, 6.36, 33.36], [4.35, 4.86, 30.62], [3.49, 6.35, 27.98], [5.15, 6.62, 25.24], [2.72, 6.41, 22.92], [0.84, 4.86, 33.36], [1.71, 3.36, 30.62], [0.84, 4.86, 27.98], [2.48, 4.6, 25.22], [0.07, 4.82, 22.91], [3.49, 9.35, 33.36], [4.35, 7.85, 30.62], [3.49, 9.35, 27.98], [3.81, 9.16, 23.47], [2.58, 11.22, 21.89], [0.84, 7.85, 33.36], [1.71, 6.35, 30.62], [0.84, 7.85, 27.98], [2.48, 7.83, 25.62], [0.1, 7.49, 21.91], [3.49, 12.34, 33.36], [4.35, 10.84, 30.62], [3.49, 12.34, 27.98], [4.43, 10.84, 25.61], [2.57, 13.89, 22.91], [0.84, 10.85, 33.36], [1.71, 9.35, 30.62], [0.84, 10.84, 27.98], [1.15, 9.62, 23.78], [5.2, 12.3, 22.91], [0.84, 13.84, 33.36], [1.71, 12.34, 30.62], [0.84, 13.83, 27.98], [1.8, 12.26, 25.33], [5.24, 0.01, 21.88]], "relaxed_positions_A": [[0.0, 14.94, 6.96], [2.64, 3.77, 6.97], [2.65, 6.64, 7.88], [5.28, 4.59, 7.87], [1.32, 1.87, 8.82], [3.97, 1.87, 8.81], [2.64, 4.75, 9.72], [5.29, 6.48, 9.71], [5.29, 3.73, 10.69], [2.65, 0.01, 10.69], [2.64, 2.82, 11.57], [5.29, 0.93, 11.57], [1.32, 5.61, 12.53], [3.97, 5.61, 12.53], [2.65, 0.94, 13.46], [0.0, 2.81, 13.46], [0.0, 0.0, 14.4], [2.65, 3.74, 14.4], [2.65, 6.55, 15.33], [0.0, 4.68, 15.33], [1.33, 1.87, 16.24], [3.97, 1.87, 16.24], [2.66, 4.68, 17.23], [0.01, 6.55, 17.22], [0.0, 3.75, 18.09], [2.66, 14.96, 18.11], [2.64, 2.78, 19.11], [5.29, 0.97, 19.1], [1.35, 5.59, 19.97], [4.0, 5.63, 19.97], [2.63, 0.93, 20.85], [0.08, 2.83, 20.8], [0.0, 7.46, 6.96], [2.64, 11.25, 6.97], [2.65, 14.13, 7.88], [5.28, 12.07, 7.87], [1.32, 9.35, 8.82], [3.97, 9.36, 8.81], [2.64, 12.23, 9.72], [5.29, 13.96, 9.71], [5.29, 11.21, 10.69], [2.65, 7.5, 10.69], [2.64, 10.3, 11.57], [5.29, 8.41, 11.57], [1.32, 13.1, 12.53], [3.97, 13.1, 12.53], [2.65, 8.42, 13.46], [0.0, 10.29, 13.46], [0.0, 7.48, 14.4], [2.65, 11.22, 14.4], [2.65, 14.03, 15.33], [0.0, 12.16, 15.33], [1.33, 9.36, 16.24], [3.97, 9.36, 16.24], [2.66, 12.16, 17.24], [5.31, 14.03, 17.24], [5.3, 11.23, 18.11], [2.65, 7.48, 18.09], [2.64, 10.26, 19.1], [-0.01, 8.44, 19.11], [1.33, 13.11, 20.0], [3.98, 13.08, 20.0], [2.73, 8.39, 20.8], [5.28, 10.29, 20.85], [3.45, 0.38, 33.43], [4.31, 13.85, 30.69], [3.45, 0.38, 28.06], [4.4, 13.93, 25.42], [3.8, 1.55, 23.79], [3.45, 3.37, 33.43], [4.31, 1.87, 30.69], [3.45, 3.37, 28.06], [5.1, 3.36, 25.66], [2.78, 3.72, 21.88], [0.8, 1.88, 33.43], [1.67, 0.38, 30.69], [0.8, 1.87, 28.06], [1.72, 0.4, 25.64], [1.16, 2.11, 23.47], [3.45, 6.37, 33.43], [4.31, 4.87, 30.69], [3.45, 6.36, 28.06], [5.12, 6.63, 25.31], [2.78, 6.38, 22.92], [0.8, 4.87, 33.43], [1.67, 3.37, 30.69], [0.8, 4.87, 28.06], [2.47, 4.6, 25.31], [0.13, 4.85, 22.92], [3.45, 9.36, 33.43], [4.31, 7.86, 30.69], [3.45, 9.36, 28.06], [3.81, 9.12, 23.47], [2.64, 11.19, 21.86], [0.8, 7.86, 33.43], [1.67, 6.36, 30.69], [0.8, 7.86, 28.06], [2.45, 7.86, 25.66], [0.14, 7.5, 21.88], [3.45, 12.35, 33.43], [4.31, 10.85, 30.69], [3.45, 12.35, 28.06], [4.36, 10.82, 25.64], [2.63, 13.85, 22.91], [0.8, 10.86, 33.43], [1.67, 9.36, 30.69], [0.8, 10.85, 28.06], [1.15, 9.68, 23.8], [5.27, 12.34, 22.91], [0.8, 13.85, 33.43], [1.67, 12.35, 30.69], [0.8, 13.84, 28.06], [1.76, 12.26, 25.42], [5.29, 0.03, 21.86]], "largest_force_eV_per_A": 0.031}, "notes_on_the_results": {"warnings": ["The joined cell has rearranged, moving an atom of Cd in Cd by 2.3 Å, and another search could end elsewhere.", "Alone, the slab of Cd has rearranged, moving an atom of Cd by 1.7 Å. Its bare levels are that slab's, and the work is measured against it."]}, "run_times": ["structure search with the learned potential PET-MAD and D3 (114 atoms): 496 s on 16 vCPUs (AMD EPYC).", "r²SCAN+rVV10 relaxation of a slab in our DFT code, 5 runs (50 to 114 atoms): 57 to 731 s each on 16 vCPUs (AMD EPYC, Intel Xeon).", "r²SCAN+rVV10 single point of a slab in our DFT code, 5 runs (50 to 114 atoms): 45 to 336 s each on 16 vCPUs (AMD EPYC)."]}